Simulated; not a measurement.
{"formula": "Ba3Ca2Mg2Au4", "space_group": "P-3m1", "property": "relaxed structure and formation energy", "method": {"name": "r²SCAN", "program": "dft", "known_error": "On alloys and other crystals with few anions or none in our tests, it missed measured formation enthalpies by 0.05 eV per atom and volumes by 1.5% on average. Its competing phases and elements may have used any of our builds. Put on one zero, their energies agreed within 0.13 meV per atom in nine of ten, but about one magnetic run in fifty ended in another state."}, "notes": ["A learned potential took the relaxation's first steps, and DFT finished it. No distortion of lower symmetry was looked for, except any that an order of spins or orbitals brings, so the crystal may be unstable against one.", "The values with spin–orbit coupling rest on a further run, with no atom moved. All the others leave it out.", "The hull is built from a list of measured and predicted phases of these elements, in the same method. Most of those were relaxed by a learned potential and then loosely by DFT, which in a few left the potential's cell as it was.", "In our tests the cohesive energies of 22 transition metals missed by 0.4 eV per atom on average, and a compound carries its elements' errors in proportion.", "The states at the Fermi level are averaged over about 0.1 eV.", "A label such as Ba1 counts that element's sites, in the structure's order.", "The formation energy is relative to bcc Ba, fcc Ca, hcp Mg and fcc Au.", "Our list of phases has no other structure of this formula, so none was compared."], "structure": {"cell": {"a": 4.832, "c": 17.573}, "sites": [["Ba", "1a", 0, 0, 0], ["Ba", "2c", 0, 0, 0.2672], ["Ca", "2d", "1/3", "2/3", 0.4377], ["Mg", "2d", "1/3", "2/3", 0.8644], ["Au", "2d", "1/3", "2/3", 0.1337], ["Au", "2d", "1/3", "2/3", 0.618]], "relaxed_in": "r²SCAN", "before_relaxation": {"source": "a calculated one from the Alexandria database", "space_group": "P-3m1", "cell": {"a": 4.878, "c": 17.585}, "sites": [["Ba", "1a", 0, 0, 0], ["Ba", "2c", 0, 0, 0.2659], ["Ca", "2d", "1/3", "2/3", 0.4371], ["Mg", "2d", "1/3", "2/3", 0.8649], ["Au", "2d", "1/3", "2/3", 0.1328], ["Au", "2d", "1/3", "2/3", 0.6183]]}}, "values": {"formation_energy_eV_per_atom": -0.581, "energy_above_hull_meV_per_atom": 91, "cohesive_energy_eV_per_atom": 3.07, "band_gap_eV": 0.0, "states_at_fermi_level_per_eV_per_atom": 0.54, "unenhanced_sommerfeld_coefficient_mJ_per_K2_per_mol_of_atoms": 1.28, "density_g_per_cm3": 6.21, "volume_Å3_per_atom": 32.3, "magnetic_order": "none", "formation_energy_with_spin_orbit_eV_per_atom": -0.589, "band_gap_with_spin_orbit_eV": 0.0, "states_at_fermi_level_with_spin_orbit_per_eV_per_atom": 0.56, "dimensions_of_bonding": 3, "is_polar": false, "nearest_neighbours_Å": {"Mg–Au": 2.79, "Ca–Au": 2.96, "Ba–Au": 3.44}, "neighbours": {"Ba1": "6 Au at 3.65 Å and 6 Mg at 3.67 Å", "Ba2": "6 Au (3 at 3.44 and 3 at 3.65 Å), 3 Mg at 3.62 Å and 3 Ca at 4.09 Å", "Ca": "4 Au (3 at 2.96 and 1 at 3.17 Å), 3 Ca at 3.55 Å and 3 Ba at 4.09 Å", "Mg": "3 Au at 2.79 Å and 6 Ba (3 at 3.62 and 3 at 3.67 Å)", "Au1": "3 Mg at 2.79 Å and 6 Ba at 3.65 Å", "Au2": "4 Ca (3 at 2.96 and 1 at 3.17 Å) and 3 Ba at 3.44 Å"}, "lowest_mixture_of_other_formulas": [{"formula": "CaMgAu", "space_group": "Pnma", "share_of_atoms": 0.545, "formation_energy_eV_per_atom": -0.685, "structure_is_from": "OQMD"}, {"formula": "Ba3Au2", "space_group": "R-3", "share_of_atoms": 0.455, "formation_energy_eV_per_atom": -0.657, "structure_is_from": "the Materials Project"}], "energy_above_that_mixture_meV_per_atom": 91}, "notes_on_the_results": {"notes": ["No lower state came from starting with parallel spins."]}, "run_times": {"relaxation_and_ground_state": ["The learned potential PET-MAD, first guess at the structure, which DFT may not use (11 atoms): 9 s on 4 vCPUs (AMD EPYC).", "r²SCAN single point, 5 runs (11 atoms): from 12 s (144 k-points, light settings) to 25 s (144 k-points, spin-polarised, light settings) on 4 vCPUs (AMD EPYC), summing to 92 s.", "r²SCAN relaxation (11 atoms, 144 k-points, 5 steps): 10 s on 16 vCPUs (AMD EPYC).", "r²SCAN single point with band energies (11 atoms, 192 k-points, bands at 95 k-points): 21 s on 16 vCPUs (AMD EPYC).", "r²SCAN single point with density of states (11 atoms, 72 k-points, 576-point k-mesh for the density of states): 12 s on 16 vCPUs (AMD EPYC).", "r²SCAN+SOC single point with density of states (11 atoms, 72 k-points, 576-point k-mesh for the density of states): 31 s on 16 vCPUs (AMD EPYC).", "Together these used 26 vCPU-minutes."]}}